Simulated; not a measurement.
{"series": "Core levels after adsorption of ZrCl4 on fluorinated SiO₂", "what_changes": "its form and face", "about": "These values are gathered from the members' own records, and the series may have further members that aren't given here. A pair of members is compared in the methods that have both. The methods disagree on it if two put it in opposite orders, each by more than any stated margin, and it's otherwise too close to tell if one is within that margin. Signs are counted likewise. A percentage is null where the mean size is within the margin. Agreement between methods doesn't show that they're right.", "quantities": [{"quantity": "Zr 3d5/2 binding energy from the clean face's vacuum level, in eV", "methods_and_checks": ["Plane-wave PAW DFT in VASP 6.6.1, as the difference of total energies with and without a core hole, corrected on a surface for the hole's periodic images. Each functional takes the same structure, which r²SCAN+rVV10 in our DFT code relaxed, mostly from a learned potential's proposal. Each element's binding energies are tied to one measured line, so the functionals' agreement on their size shows little, and it's their changes between members that test them. The runs have a frozen core, and on our test molecules r²SCAN's 2p shifts of Al, Si, P and S were on average 6 to 7% larger than all-electron PySCF's, by up to 0.6 eV, and some metals' were off by as large a share or more. A small shift whose initial- and final-state parts nearly cancel can be off by a larger one. A member with unlike atoms of an element gives the sort that its note names. Unless the quantity names an element, that atom can be of another element from one member to the next, as the one that binds comes first. Outside metals each face has its own zero, its vacuum level, so a change of binding energy between faces includes that of their potentials, and spectra wouldn't show it as it stands. Members can differ in their site and coverage, and their own records have the known errors."], "members": [{"member": "α-cristobalite SiO₂(101) with 4.9 F per nm²", "note": "3d5/2 of Zr in ZrCl4, bonded to 4 Cl, and to F of the surface; its sort is unchecked against measurements", "r²SCAN": 188.77, "HSE06": 188.77, "PBEsol": 188.33}, {"member": "amorphous SiO₂ with 4.1 F per nm²", "note": "3d5/2 of Zr in ZrCl4, bonded to 4 Cl, and to F of the surface; its sort is unchecked against measurements", "r²SCAN": 188.7, "HSE06": 188.7, "PBEsol": 188.25}], "agreement": {"margin": 0.1, "all methods": {"on_each_member's_sign": {"agree": 2, "disagree": 0}, "on_each_pair's_order": {"agree": 0, "disagree": 0, "too_close_to_tell": 1}}, "HSE06 against r²SCAN": {"on_each_member's_sign": {"agree": 2, "disagree": 0}, "on_each_pair's_order": {"agree": 0, "disagree": 0, "too_close_to_tell": 1}, "mean_difference": 0.0, "mean_absolute_difference_as_percent_of_the_mean_size": 0.0, "mean_absolute_difference_in_changes_between_members_as_percent_of_their_mean_size": null}, "PBEsol against r²SCAN": {"on_each_member's_sign": {"agree": 2, "disagree": 0}, "on_each_pair's_order": {"agree": 0, "disagree": 0, "too_close_to_tell": 1}, "mean_difference": -0.445, "mean_absolute_difference_as_percent_of_the_mean_size": 0.2, "mean_absolute_difference_in_changes_between_members_as_percent_of_their_mean_size": null}}}, {"quantity": "shift from free ZrCl4's Zr bonded to 4 Cl, in eV", "methods_and_checks": ["Plane-wave PAW DFT in VASP 6.6.1, as the difference of total energies with and without a core hole, corrected on a surface for the hole's periodic images. Each functional takes the same structure, which r²SCAN+rVV10 in our DFT code relaxed, mostly from a learned potential's proposal. Each element's binding energies are tied to one measured line, so the functionals' agreement on their size shows little, and it's their changes between members that test them. The runs have a frozen core, and on our test molecules r²SCAN's 2p shifts of Al, Si, P and S were on average 6 to 7% larger than all-electron PySCF's, by up to 0.6 eV, and some metals' were off by as large a share or more. A small shift whose initial- and final-state parts nearly cancel can be off by a larger one. A member with unlike atoms of an element gives the sort that its note names. Unless the quantity names an element, that atom can be of another element from one member to the next, as the one that binds comes first. Outside metals each face has its own zero, its vacuum level, so a change of binding energy between faces includes that of their potentials, and spectra wouldn't show it as it stands. Members can differ in their site and coverage, and their own records have the known errors."], "members": [{"member": "α-cristobalite SiO₂(101) with 4.9 F per nm²", "note": "3d5/2 of Zr in ZrCl4, bonded to 4 Cl, and to F of the surface; counted from free ZrCl4's Zr bonded to 4 Cl; its sort is unchecked against measurements", "r²SCAN": -0.58, "HSE06": -0.58, "PBEsol": -0.63}, {"member": "amorphous SiO₂ with 4.1 F per nm²", "note": "3d5/2 of Zr in ZrCl4, bonded to 4 Cl, and to F of the surface; counted from free ZrCl4's Zr bonded to 4 Cl; its sort is unchecked against measurements", "r²SCAN": -0.66, "HSE06": -0.65, "PBEsol": -0.71}], "agreement": {"margin": 0.1, "all methods": {"on_each_member's_sign": {"agree": 2, "disagree": 0}, "on_each_pair's_order": {"agree": 0, "disagree": 0, "too_close_to_tell": 1}}, "HSE06 against r²SCAN": {"on_each_member's_sign": {"agree": 2, "disagree": 0}, "on_each_pair's_order": {"agree": 0, "disagree": 0, "too_close_to_tell": 1}, "mean_difference": 0.005, "mean_absolute_difference_as_percent_of_the_mean_size": 0.8, "mean_absolute_difference_in_changes_between_members_as_percent_of_their_mean_size": null}, "PBEsol against r²SCAN": {"on_each_member's_sign": {"agree": 2, "disagree": 0}, "on_each_pair's_order": {"agree": 0, "disagree": 0, "too_close_to_tell": 1}, "mean_difference": -0.05, "mean_absolute_difference_as_percent_of_the_mean_size": 8.1, "mean_absolute_difference_in_changes_between_members_as_percent_of_their_mean_size": null}}}, {"quantity": "Cl 2p3/2 binding energy from the clean face's vacuum level, in eV", "methods_and_checks": ["Plane-wave PAW DFT in VASP 6.6.1, as the difference of total energies with and without a core hole, corrected on a surface for the hole's periodic images. Each functional takes the same structure, which r²SCAN+rVV10 in our DFT code relaxed, mostly from a learned potential's proposal. Each element's binding energies are tied to one measured line, so the functionals' agreement on their size shows little, and it's their changes between members that test them. The runs have a frozen core, and on our test molecules r²SCAN's 2p shifts of Al, Si, P and S were on average 6 to 7% larger than all-electron PySCF's, by up to 0.6 eV, and some metals' were off by as large a share or more. A small shift whose initial- and final-state parts nearly cancel can be off by a larger one. A member with unlike atoms of an element gives the sort that its note names. Unless the quantity names an element, that atom can be of another element from one member to the next, as the one that binds comes first. Outside metals each face has its own zero, its vacuum level, so a change of binding energy between faces includes that of their potentials, and spectra wouldn't show it as it stands. Members can differ in their site and coverage, and their own records have the known errors."], "members": [{"member": "α-cristobalite SiO₂(101) with 4.9 F per nm²", "note": "2p3/2 of Cl in ZrCl4, bonded to Zr; its sort is unchecked against measurements", "r²SCAN": 205.22, "HSE06": 205.24, "PBEsol": 205.21}, {"member": "amorphous SiO₂ with 4.1 F per nm²", "note": "2p3/2 of Cl in ZrCl4, bonded to Zr; its sort is unchecked against measurements", "r²SCAN": 205.23, "HSE06": 205.24, "PBEsol": 205.21}], "agreement": {"margin": 0.1, "all methods": {"on_each_member's_sign": {"agree": 2, "disagree": 0}, "on_each_pair's_order": {"agree": 0, "disagree": 0, "too_close_to_tell": 1}}, "HSE06 against r²SCAN": {"on_each_member's_sign": {"agree": 2, "disagree": 0}, "on_each_pair's_order": {"agree": 0, "disagree": 0, "too_close_to_tell": 1}, "mean_difference": 0.015, "mean_absolute_difference_as_percent_of_the_mean_size": 0.0, "mean_absolute_difference_in_changes_between_members_as_percent_of_their_mean_size": null}, "PBEsol against r²SCAN": {"on_each_member's_sign": {"agree": 2, "disagree": 0}, "on_each_pair's_order": {"agree": 0, "disagree": 0, "too_close_to_tell": 1}, "mean_difference": -0.015, "mean_absolute_difference_as_percent_of_the_mean_size": 0.0, "mean_absolute_difference_in_changes_between_members_as_percent_of_their_mean_size": null}}}, {"quantity": "shift from free ZrCl4's Cl bonded to Zr, in eV", "methods_and_checks": ["Plane-wave PAW DFT in VASP 6.6.1, as the difference of total energies with and without a core hole, corrected on a surface for the hole's periodic images. Each functional takes the same structure, which r²SCAN+rVV10 in our DFT code relaxed, mostly from a learned potential's proposal. Each element's binding energies are tied to one measured line, so the functionals' agreement on their size shows little, and it's their changes between members that test them. The runs have a frozen core, and on our test molecules r²SCAN's 2p shifts of Al, Si, P and S were on average 6 to 7% larger than all-electron PySCF's, by up to 0.6 eV, and some metals' were off by as large a share or more. A small shift whose initial- and final-state parts nearly cancel can be off by a larger one. A member with unlike atoms of an element gives the sort that its note names. Unless the quantity names an element, that atom can be of another element from one member to the next, as the one that binds comes first. Outside metals each face has its own zero, its vacuum level, so a change of binding energy between faces includes that of their potentials, and spectra wouldn't show it as it stands. Members can differ in their site and coverage, and their own records have the known errors."], "members": [{"member": "α-cristobalite SiO₂(101) with 4.9 F per nm²", "note": "2p3/2 of Cl in ZrCl4, bonded to Zr; counted from free ZrCl4's Cl bonded to Zr; its sort is unchecked against measurements", "r²SCAN": -0.78, "HSE06": -0.78, "PBEsol": -0.8}, {"member": "amorphous SiO₂ with 4.1 F per nm²", "note": "2p3/2 of Cl in ZrCl4, bonded to Zr; counted from free ZrCl4's Cl bonded to Zr; its sort is unchecked against measurements", "r²SCAN": -0.77, "HSE06": -0.78, "PBEsol": -0.8}], "agreement": {"margin": 0.1, "all methods": {"on_each_member's_sign": {"agree": 2, "disagree": 0}, "on_each_pair's_order": {"agree": 0, "disagree": 0, "too_close_to_tell": 1}}, "HSE06 against r²SCAN": {"on_each_member's_sign": {"agree": 2, "disagree": 0}, "on_each_pair's_order": {"agree": 0, "disagree": 0, "too_close_to_tell": 1}, "mean_difference": -0.005, "mean_absolute_difference_as_percent_of_the_mean_size": 0.6, "mean_absolute_difference_in_changes_between_members_as_percent_of_their_mean_size": null}, "PBEsol against r²SCAN": {"on_each_member's_sign": {"agree": 2, "disagree": 0}, "on_each_pair's_order": {"agree": 0, "disagree": 0, "too_close_to_tell": 1}, "mean_difference": -0.025, "mean_absolute_difference_as_percent_of_the_mean_size": 3.2, "mean_absolute_difference_in_changes_between_members_as_percent_of_their_mean_size": null}}}]}